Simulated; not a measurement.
{"formula": "LaPtAs", "space_group": "P6_3/mmc", "property": "relaxed structure and formation energy", "method": {"name": "r²SCAN", "program": "our DFT code", "known_error": "On compounds other than oxides and halides in our tests, it missed measured formation enthalpies by 0.06 eV per atom and volumes by 1.6% on average. Its competing phases and elements may have used one too. Put on one zero, their energies agreed within 0.13 meV per atom in nine of ten, but about one magnetic run in fifty ended in another state."}, "notes": ["A learned potential took the relaxation's first steps, and DFT finished it. No distortion of lower symmetry was looked for, except any that an order of spins or orbitals brings, so the crystal may be unstable against one.", "The values with spin–orbit coupling rest on a further run, with no atom moved. All the others leave it out. In our tests on six compounds, our DFT code and VASP differed by 0.01 eV per atom on average in the coupling's effect on the formation energy.", "The hull is built from a list of measured and predicted phases of these elements, in the same method. Most of those were relaxed by a learned potential and then loosely by DFT, which in a few left the potential's cell as it was.", "In our tests the cohesive energies of 22 transition metals missed by 0.4 eV per atom on average, and a compound carries its elements' errors in proportion.", "The states at the Fermi level are averaged over about 0.1 eV.", "The formation energy is relative to double hcp La, fcc Pt and black As (not its usual form)."], "values": {"formation_energy_eV_per_atom": -1.47, "energy_above_hull_meV_per_atom": 0, "cohesive_energy_eV_per_atom": 5.63, "band_gap_eV": 0.0, "states_at_fermi_level_per_eV_per_atom": 0.2, "unenhanced_sommerfeld_coefficient_mJ_per_K2_per_mol_of_atoms": 0.47, "density_g_per_cm3": 10.03, "volume_Å3_per_atom": 22.58, "magnetic_order": "none", "formation_energy_with_spin_orbit_eV_per_atom": -1.451, "band_gap_with_spin_orbit_eV": 0.0, "states_at_fermi_level_with_spin_orbit_per_eV_per_atom": 0.2, "dimensions_of_bonding": 3, "is_polar": false, "nearest_neighbours_Å": {"Pt–As": 2.52, "La–Pt": 3.25}, "neighbours": {"La": "6 Pt at 3.25 Å and 6 As at 3.25 Å [LaAs₆ octahedron, angles 84 to 96°]", "Pt": "3 As at 2.52 Å and 6 La at 3.25 Å [PtAs₃ trigonal plane]", "As": "3 Pt at 2.52 Å and 6 La at 3.25 Å"}, "lowest_mixture_of_other_formulas": [{"formula": "La5Pt2As5", "space_group": "P-3m1", "share_of_atoms": 0.675, "formation_energy_eV_per_atom": -1.656, "structure_is_from": "our own calculations"}, {"formula": "La2Pt8As", "space_group": "Amm2", "share_of_atoms": 0.286, "formation_energy_eV_per_atom": -0.944, "structure_is_by_analogy": true}, {"formula": "PtAs2", "space_group": "Pa-3", "share_of_atoms": 0.039, "formation_energy_eV_per_atom": -0.592, "structure_is_from": "the Materials Project"}], "energy_above_that_mixture_meV_per_atom": -60}, "structure": {"cell": {"a": 4.369, "c": 8.195}, "sites": [["La", "2a", 0, 0, 0], ["Pt", "2c", "1/3", "2/3", 0.25], ["As", "2d", "1/3", "2/3", 0.75]], "relaxed_in": "r²SCAN", "before_relaxation": {"source": "a calculated one from the Alexandria database", "space_group": "P6_3/mmc", "cell": {"a": 4.401, "c": 8.134}, "sites": [["La", "2a", 0, 0, 0], ["Pt", "2c", "1/3", "2/3", 0.25], ["As", "2d", "1/3", "2/3", 0.75]]}}, "notes_on_the_results": {"notes": ["The relaxed crystal is itself among the listed phases, one built by analogy with a form of LaPdAs.", "No lower state came from starting with parallel spins.", "Its electrons could fill whole bands, but these overlap the next by at least 0.74 eV."]}, "run_times": {"relaxation_and_ground_state": ["The learned potential PET-MAD, first guess at the structure, which DFT may not use (6 atoms): 8 s on 4 vCPUs (Intel Xeon).", "Our DFT code, r²SCAN single point, 5 runs (6 atoms): from 9 s (81 k-points, spin-polarised) to 14 s (320 k-points, spin-polarised, light settings) on 4 vCPUs (AMD EPYC), summing to 50 s.", "Our DFT code, r²SCAN relaxation (6 atoms, 405 k-points, 4 steps): 14 s on 4 vCPUs (AMD EPYC).", "Our DFT code, r²SCAN relaxation (6 atoms, 726 k-points, 4 steps): 12 s on 16 vCPUs (AMD EPYC).", "Our DFT code, r²SCAN single point with band energies (6 atoms, 405 k-points, bands at 147 k-points): 17 s on 4 vCPUs (AMD EPYC).", "Our DFT code, r²SCAN single point with density of states (6 atoms, 196 k-points, 1,568-point k-mesh for the density of states): 14 s on 4 vCPUs (AMD EPYC).", "Our DFT code, r²SCAN+SOC single point with density of states (6 atoms, 196 k-points, 1,568-point k-mesh for the density of states): 21 s on 16 vCPUs (AMD EPYC).", "Together these used 16 vCPU-minutes."]}}